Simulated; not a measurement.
{"formula": "Ni4Pd3Pt2", "space_group": "C2/m", "property": "orbital make-up of the electronic states", "method": {"name": "r²SCAN, with Löwdin's projections of the states", "program": "our DFT code", "known_error": "In our tests on 61 crystals, our DFT code and VASP agreed within 0.05 eV on a centre and 1 point on a share nine times in ten, but another choice of orbitals often changes a share by 10 to 60% of itself, and typically moves a centre by 0.1 eV, or by 0.3 for an early metal's d and 0.7 for a metal's p."}, "notes": ["Our DFT code projects the states on free atoms' orbitals, made orthogonal by Löwdin's method, and our own script averages over energy, so counts and shares are approximate.", "A shell's centre is the mean energy of the middle 80% of its filled states, over all its element's atoms, and its marks are the means around their 10% and 90% points. Its count includes its share of the bonds, so a formally empty shell has one too.", "Energies are from the Fermi level, and states are counted down to −12 eV. A shell may have gaps between its marks, so its centre is a mean and needn't be a level. Weight in a distant band can pull a mark far out, and the centre too.", "Densities of states are of both spins, and are converged to about 5%, except beside narrow peaks and in dips. Those at the Fermi level are averaged over about 0.1 eV, so beside a steep edge they take in its tail.", "The rest of the states lies in shells that aren't named, such as most elements' outer s, or in no orbital, as between the atoms. Most metals' empty p shells aren't projected on, so their neighbours' counts and shares take in part of that weight.", "These states are calculated without spin–orbit coupling, which would split Pt 5d.", "The remaining notes are on the crystal's structure and ground state.", "r²SCAN can give a metal moments that are too large, or that the real one lacks, and can choose the wrong order."], "structure": {"cell": {"a": 8.191, "b": 3.83, "c": 7.932, "beta": 105.36}, "sites": [["Ni", "4i", 0.0004, 0, 0.6682], ["Ni", "4i", 0.3364, 0, 0.1122], ["Pd", "2a", 0, 0, 0], ["Pd", "4i", 0.3343, 0, 0.4371], ["Pt", "4i", 0.3287, 0, 0.7842]], "relaxed_in": "r²SCAN", "starting_structure": "a calculated one from the Alexandria database"}, "values": {"filled_shells": {"Ni 3d": {"electrons_per_atom": 8.7, "centre_eV": -2.15, "lower_mark_eV": -4.3, "upper_mark_eV": -0.7}, "Pd 4d": {"electrons_per_atom": 9.3, "centre_eV": -3.2, "lower_mark_eV": -5.4, "upper_mark_eV": -1.0}, "Pt 5d": {"electrons_per_atom": 9.0, "centre_eV": -3.47, "lower_mark_eV": -5.5, "upper_mark_eV": -0.9}}, "states_at_the_fermi_level_per_eV_per_atom": 0.83, "mean_states_per_eV_per_atom_in_ranges_from_the_fermi_level": {"−1.5 to 0 eV": 1.6, "−0.3 to 0 eV": 0.88, "0 to 0.3 eV": 0.92, "0 to 1.5 eV": 0.61}, "shares_at_the_fermi_level_percent": {"Ni 3d": 57, "Pd 4d": 20, "Pt 5d": 12, "the rest": 11}, "states_at_the_fermi_level_per_eV_per_atom_of_its_element": {"Ni 3d": 1.06, "Pd 4d": 0.5, "Pt 5d": 0.46}}, "ground_state": {"method": "r²SCAN", "program": "our DFT code", "energy_above_hull_meV_per_atom": 31, "magnetic_order": "ferromagnetic"}, "notes_on_the_results": {"notes": ["Within 1.5 eV of the Fermi level the density of states, per eV and atom and averaged over about 0.1 eV, is highest (2.19) at −1.45 eV. Within 1.5 eV of the Fermi level it is lowest (0.29) at +1.15 eV."]}, "run_times": {"this_property": ["Our DFT code, r²SCAN single point with density of states (9 atoms, 500 k-points, 3,249-point k-mesh for the density of states, spin-polarised): 2.5 min on 16 vCPUs (AMD EPYC)."]}}